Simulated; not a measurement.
{"formula": "ThRu2GeSi", "space_group": "I4mm", "property": "optical response and colour of a metal", "method": {"name": "r²SCAN", "program": "dft", "known_error": "In our tests on 21 metals, its reflectance near 633 nm missed the measured one by 4 percentage points in the median, but by 19 to 28 in copper, TiN and AuAl₂, and in an earlier test by 38 in VN."}, "notes": ["The spectrum is that of independent particles, without local fields or spin–orbit coupling. The free electrons' damping isn't calculated, but taken as 0.1 eV. The transitions between bands are smeared by 0.1 eV, and their lifetimes, which would smooth peaks and dips, are left out.", "A reflectance is a flat surface's at normal incidence, and the colour is that of its mirror reflection in daylight. They and ε are means over polarisations. The film is free-standing and has that mean ε, and the sunlight is AM1.5G. The sphere is far smaller than the wavelength, and a value for a range is a mean over photon energy. The dip is the lowest clear local minimum from 390 to 750 nm, and its place is only rough.", "The lowest plasmon is taken as the first energy at which ε₁ rises through zero with an ε₂ under 2, or under 5 if that zero is sharp. The strongest peak of energy loss can lie far higher. Over 8 eV ε₁ often grazes zero, so the plasmon can be many eV wide, and another zero could have counted. Its energy hasn't been tested against measurement."], "values": {"unscreened_plasma_energy_of_free_electrons_eV": 4.39, "least_unscreened_plasma_energy_over_polarisations_eV": 3.45, "polarisation_of_plasmon_and_onset": "along c", "lowest_plasmon_eV": 16.53, "interband_onset_eV": null, "reflectance_percent": {"450 nm": 43, "550 nm": 44, "633 nm": 45, "650 nm": 44}, "permittivity_at_633_nm": {"ε1": 10, "ε2": 16}, "dip_in_reflectance": {"wavelength_nm": 410, "reflectance_percent": 39}, "interband_ε2": {"0.5 eV": 24, "0.75 eV": 17, "1 eV": 13, "1.25 eV": 12, "1.5 eV": 12, "2 eV": 17, "3 eV": 11, "5 eV": 12}, "colour_CIELAB": {"L*": 72, "a*": 1, "b*": 2, "C*": 2}, "sunlight_absorbed_by_an_opaque_piece_percent": 51, "daylight_through_a_10_nm_film_percent": 27, "width_of_hyperbolic_range_eV": 0.0, "absorption_of_a_small_sphere_in_water_um2_per_um3": {"400 to 700 nm": 13, "700 to 1350 nm": 7.1}, "mean_interband_ε2_from_800_to_2500_nm": 15}, "structure": {"cell": {"a": 4.245, "c": 9.839}, "sites": [["Th", "2a", 0, 0, 0], ["Ru", "4b", 0, 0.5, 0.2437], ["Ge", "2a", 0, 0, 0.3706], ["Si", "2a", 0, 0, 0.6355]], "relaxed_in": "r²SCAN", "starting_structure": "a guess, made by putting other elements into another crystal's structure, and relaxing or resizing it with learned potentials"}, "ground_state": {"method": "r²SCAN", "program": "dft", "energy_above_hull_meV_per_atom": 0, "magnetic_order": "none"}, "notes_on_the_results": {"notes": ["The free electrons' plasma energy is 4.39 eV (3.5 across c and 5.8 along c). The plasmon is given for light polarised along c, where the crystal conducts best. That polarisation's ε₁ first rises through zero at 1.63 eV, but with an ε₂ of 10 that is too damped to count as a plasmon. The lowest zero that is sharp, or has little loss, is the plasmon at 16.53 eV.", "Up to 8 eV, the mean ε₂ of the transitions between bands has a local peak of 18 at 2.1 eV. For light polarised along c, the ε₂ of the transitions between bands is already over 1 at 0.3 eV, the lowest energy that is looked at, so no onset is given. A clear window, in which it stays under 1 just above the plasmon, is looked for only where the plasmon lies under 5 eV.", "At 633 nm, by axis, ε is 15 + 20i across c and 1.9 + 9.1i along c. Depending on the polarisation, it reflects 49% across c and 37% along c, a contrast of 11 points by the unrounded values.", "The absorption of a small sphere of it in water has no strong, clear peak between 0.5 and 5 eV, but rises to 38 μm² per μm³ by 5 eV. The sphere's plasmon needs ε₁ near −3.5 and a small ε₂.", "From 0.73 eV to 1.62 eV, ε₁ is negative for one polarisation and positive for another, and that is the widest of several such stretches. But to count as hyperbolic it has to be larger in size than ε₂ in both, and no such range is 0.05 eV wide. Within that stretch it comes nearest at 1.32 eV, where ε is 10 + 15i across c and −5.9 + 8.7i along c."]}, "run_times": {"this_property": ["r²SCAN single point with independent-particle optics (5 atoms, 600 k-points, 81 bands, k·p interpolation between the k-points): 32 s on 4 vCPUs (AMD EPYC)."]}}